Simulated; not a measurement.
{"formula": "BaSm2PtO5", "space_group": "P4/mbm", "property": "point defect", "of": {"defect": "Pt vacancy"}, "method": {"name": "DD-RSH-CAM supercell at one k-point, with the atoms held where r²SCAN left them after a search in PBEsol, and corrected for its size", "program": "VASP 6.6.1, with our DFT code for the band gap and the permittivities, and pydefect 0.10.1 for the correction"}, "notes": ["Charges from +2 to −2 were calculated, in a supercell of 72 atoms whose images lie 11.1 Å apart. There, at one mean-value k-point, away from Γ, VASP relaxed 21 defect structures with PBEsol, and then, with r²SCAN, the best at each charge that the defect held. A relaxation stops, often at its first step in the second functional, once it is predicted to gain under 4 meV more in the first or 8 meV in the second, and that gain is counted. One that runs out of steps may have up to 50 meV left. The size correction (after Kumagai and Oba) uses a static permittivity of 23 to 24 by axis.", "At a charge of 0 or above, the vacancy's holes can bond the anions around it in many ways. So further starting structures brought those anions together, or moved one towards the empty site. The most promising new structures, if any, were also relaxed in r²SCAN, and count where it finds them clearly lower. A still lower one isn't ruled out.", "The remaining notes are on the crystal's structure and ground state.", "Sm is calculated as trivalent, with its 4f electrons held in the core, so their moment and levels are left out. Its PAW file is pslibrary's, regenerated with an added f projector that was set by agreement with VASP.", "Sm's empty 4f level may really lie below the conduction band, and narrow the gap.", "The gap in r²SCAN is usually too narrow, unless a real 4f level lies inside it.", "With spin–orbit coupling a gap in r²SCAN is usually too narrow, so it needn't be nearer the real one than the gap without.", "The ground state's values with spin–orbit coupling are our DFT code's without it, plus the changes that VASP finds in r²SCAN, since our DFT code can't add it with our PAW files that hold 4f electrons in the core."], "caution": "Some of these results are doubtful; see the notes after them.", "values": {"host_band_gap_eV": 4.85, "stable_charges": null, "transition_levels": [{"charges": "+2/0", "above_valence_band_eV": null, "below_conduction_band_eV": null}, {"charges": "0/-2", "above_valence_band_eV": 1.25, "below_conduction_band_eV": 3.6}]}, "structure": {"cell": {"a": 6.683, "c": 5.915}, "sites": [["Ba", "2a", 0, 0, 0], ["Sm", "4h", 0.1734, 0.6734, 0.5], ["Pt", "2d", 0, 0.5, 0], ["O", "2b", 0, 0, 0.5], ["O", "8k", 0.3603, 0.8603, 0.256]], "relaxed_in": "r²SCAN", "starting_structure": "a measured one from the Crystallography Open Database"}, "ground_state": {"method": "r²SCAN", "program": "our DFT code", "energy_above_hull_meV_per_atom": 0, "magnetic_order_without_4f_moments": "none"}, "notes_on_the_results": {"notes": ["VASP then ran DD-RSH-CAM on four of the defect's structures and on the perfect cell, with the atoms held. Those are the states that were stable in r²SCAN or might become so, and the hybrid hasn't tested any other charge. The valence-band top is the perfect cell's highest level, moved by r²SCAN's step from its k-point to the true top, and the gap of 4.9 eV is DD-RSH-CAM's by our DFT code. These values leave out spin–orbit coupling, which narrows the ground state's gap by 0.14 eV. The 4f electrons of Sm are held in the core, so any band edge, level or trapping that they would bring is left out. DD-RSH-CAM's share of exact exchange falls from 100% at short range to 19% at long range, which is the inverse of the crystal's electronic permittivity, and is half way between at 0.3 Å. Where a band edge is made of d levels whose shell isn't full, DD-RSH-CAM's gap can be far too wide: by 1 to 3 eV in the monoxides from MnO to NiO (Liu et al., 2020, J. Phys.: Condens. Matter 32, 015502). In our tests it is 0.7 eV too wide in TiO₂, whose shell is empty, and in LiCoO₂, whose cobalt has no moment, it is 6.5 eV where HSE06 gives 4.2.", "As the Fermi level rises through the gap, the defect's charge seems to go from +2 to 0, then −2. (+2/0) isn't settled: at a charge of +1, its electron might trap itself in so polar a crystal, and no distortion that would trap it was calculated. Whatever that state's energy, the charges +2 and 0 cross 0.97 eV above the valence-band top and 3.88 eV below the conduction-band bottom. The charge of 0 may not be stable at all, since the state at a charge of +1 may lie lower. (0/−2) lies 1.25 eV above the valence-band top and 3.60 eV below the conduction-band bottom. It takes more than one electron at once (negative U), and there the charge −1 lies 0.21 eV higher.", "Counting from the valence-band top, the study from r²SCAN's energies, in HSE06's gap of 3.9 eV, has (+2/0) unsettled at 0.22 eV; (0/−2) at 0.47 eV. That puts (0/−2) 3.43 eV below HSE06's conduction-band bottom.", "At a charge of −2, its 4 nearest O (at first 2.01 Å away) move about 0.1 Å outwards. At a charge of 0, its 4 nearest O (at first 2.01 Å away) move by up to 0.1 Å outwards and 0.3 Å inwards, and two O have formed a bond of 1.53 Å. At a charge of +2, its 4 nearest O (at first 2.01 Å away) move about 0.35 Å inwards, and 4 atoms have between them formed 2 O–O bonds of 1.54 Å.", "At a charge of +2, DD-RSH-CAM leaves a force of 1.4 eV/Å, net of any in the perfect cell, on an atom, so that state might gain up to some tenths of an eV by relaxing.", "The remaining notes are on the crystal's structure and ground state.", "The ground state's band edges weren't searched for again with spin–orbit coupling, so its gap with that may be too wide."], "on_the_method": {"known_error": "This sort of defect wasn't checked systematically, but donors' levels deeper than 0.1 eV were 0.4 eV from measured ones on average, and anion vacancies' 0.2 eV."}}, "run_times": {"this_property": ["Our DFT code, r²SCAN DFPT permittivity and Born charges with their ground state (18 atoms, 36 k-points, 128-point k-mesh for the field's response in a reduced basis): 2.0 min on 16 vCPUs (AMD EPYC).", "Our DFT code, RPA@r²SCAN dielectric matrix at one q-point with its ground state (18 atoms, 2 k-points, 1,102 empty bands, 150 eV screening cutoff): 18 s on 16 vCPUs (AMD EPYC).", "Our DFT code, DD-RSH-CAM single point (18 atoms, 36 k-points): 58 s on 16 vCPUs (AMD EPYC).", "Our DFT code, DD-RSH-CAM's screened stand-in single point with band energies (18 atoms, 36 k-points, bands at 3 k-points): 97 s on 16 vCPUs (AMD EPYC).", "Our DFT code, r²SCAN single point (18 atoms, 36 k-points): 8 s on 4 vCPUs (AMD EPYC).", "Our DFT code, HSE06 single point with band energies (18 atoms, 36 k-points, bands at 3 k-points): 2.1 min on 16 vCPUs (AMD EPYC).", "Our DFT code, r²SCAN single point with band energies (18 atoms, 5×5×5 k-mesh, bands at 4 k-points): 15 s on 4 vCPUs (AMD EPYC).", "Our DFT code, r²SCAN DFPT Γ-point phonons, permittivity and Born charges with their ground state (18 atoms, 36 k-points, 128-point k-mesh for the field's response in a reduced basis): 4.1 min on 16 vCPUs (AMD EPYC).", "pydefect, finite-size charge corrections, 24 runs: 2 to 4 s each on 4 vCPUs, summing to 57 s.", "Its runs, timed or not, include those on the perfect crystal, and the semilocal search for the defect's structures."]}}